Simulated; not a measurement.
{"formula": "TaNiIr", "space_group": "C2/m", "property": "optical response and colour of a metal", "method": {"name": "r²SCAN", "program": "dft", "known_error": "In our tests on 21 metals, its reflectance near 633 nm missed the measured one by 4 percentage points in the median, but by 19 to 28 in copper, TiN and AuAl₂, and in an earlier test by 38 in VN."}, "notes": ["The spectrum is that of independent particles, without local fields or spin–orbit coupling. The free electrons' damping isn't calculated, but taken as 0.1 eV. The transitions between bands are smeared by 0.1 eV, and their lifetimes, which would smooth peaks and dips, are left out.", "A reflectance is a flat surface's at normal incidence, and the colour is that of its mirror reflection in daylight. They and ε are means over polarisations. The film is free-standing and has that mean ε, and the sunlight is AM1.5G. The sphere is far smaller than the wavelength, and a value for a range is a mean over photon energy. The dip is the lowest clear local minimum from 390 to 750 nm, and its place is only rough.", "The lowest plasmon is taken as the first energy at which ε₁ rises through zero with an ε₂ under 2, or under 5 if that zero is sharp. The strongest peak of energy loss can lie far higher. Over 8 eV ε₁ often grazes zero, so the plasmon can be many eV wide, and another zero could have counted. Its energy hasn't been tested against measurement."], "structure": {"cell": {"a": 8.457, "b": 3.918, "c": 5.351, "beta": 104.81}, "sites": [["Ta", "4i", 0.3547, 0, 0.1937], ["Ni", "2a", 0, 0, 0], ["Ni", "2c", 0, 0, 0.5], ["Ir", "4i", 0.3255, 0, 0.6888]], "relaxed_in": "r²SCAN", "starting_structure": "a calculated one from the Alexandria database"}, "values": {"unscreened_plasma_energy_of_free_electrons_eV": 3.26, "least_unscreened_plasma_energy_over_polarisations_eV": 3.03, "polarisation_of_plasmon_and_onset": "in the direction in which the crystal conducts best", "lowest_plasmon_eV": 17.37, "interband_onset_eV": null, "reflectance_percent": {"450 nm": 53, "550 nm": 52, "633 nm": 54, "650 nm": 55}, "permittivity_at_633_nm": {"ε1": 5.8, "ε2": 24}, "dip_in_reflectance": {"wavelength_nm": 480, "reflectance_percent": 51}, "interband_ε2": {"0.5 eV": 68, "0.75 eV": 54, "1 eV": 37, "1.25 eV": 30, "1.5 eV": 30, "2 eV": 23, "3 eV": 23, "5 eV": 14}, "colour_CIELAB": {"L*": 77, "a*": 1, "b*": -1, "C*": 1}, "sunlight_absorbed_by_an_opaque_piece_percent": 43, "daylight_through_a_10_nm_film_percent": 19, "width_of_hyperbolic_range_eV": 0.0, "absorption_of_a_small_sphere_in_water_um2_per_um3": {"400 to 700 nm": 9.5, "700 to 1350 nm": 4.0}, "mean_interband_ε2_from_800_to_2500_nm": 42}, "ground_state": {"method": "r²SCAN", "program": "dft", "energy_above_hull_meV_per_atom": 41, "magnetic_order": "none"}, "notes_on_the_results": {"notes": ["The free electrons' plasma energy is 3.26 eV (3.5 at 30° from c, 3.2 along b and 3.0 at 44° from a). The plasmon is given for light polarised in the direction in which the crystal conducts best. That polarisation's ε₁ first rises through zero at 0.45 eV, but with an ε₂ of 94 that is too damped to count as a plasmon. The lowest zero that is sharp, or has little loss, is the plasmon at 17.37 eV.", "For light polarised in the direction in which the crystal conducts best, the ε₂ of the transitions between bands is already over 1 at 0.3 eV, the lowest energy that is looked at, so no onset is given. A clear window, in which it stays under 1 just above the plasmon, is looked for only where the plasmon lies under 5 eV.", "At 633 nm, depending on the polarisation, the reflectance runs from 51 to 56%, a contrast of 5 points.", "The absorption of a small sphere of it in water has no strong, clear peak between 0.5 and 5 eV, but rises to 38 μm² per μm³ by 5 eV. The sphere's plasmon needs ε₁ near −3.5 and a small ε₂.", "From 2.99 eV to 4.39 eV, ε₁ is negative for one polarisation and positive for another, and that is the widest of several such stretches. But to count as hyperbolic it has to be larger in size than ε₂ in both, and no such range is 0.05 eV wide. Within that stretch it comes nearest at 3.80 eV, where ε is −2.3 + 18i along b and 4.1 + 20i at 7° from a."]}, "run_times": {"this_property": ["r²SCAN single point with independent-particle optics (6 atoms, 768 k-points, 192-point k-mesh for the optics, 106 bands, k·p interpolation between the k-points): 1.9 min on 4 vCPUs (Intel Xeon)."]}}